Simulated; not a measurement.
{"step": "Si–H + H′₂ → Si–H′ + HH′", "site": "a dangling bond on Si, backed by two C and one N", "place": "0.6 Å into the 4H-SiC from interface 1, 4H-SiC(11-20) under nitrided SiO₂", "stack": "nitrided SiO₂ on 4H-SiC(11-20)", "series": ["a molecule that takes the H off one passivated site (at H162, a dangling bond on Si, backed by two C and one N) in a stack of nitrided SiO₂ on 4H-SiC(11-20), by the molecule", "the step X–H + H′₂ → X–H′ + HH′ (X is the site's own atom), at the dangling bonds in a stack of nitrided SiO₂ on 4H-SiC(11-20)"], "model": "The clean cell has 251 atoms and is 10.7 × 10.1 Å in the plane. It repeats 15 Å of 4H-SiC and 12 Å of amorphous SiO₂, with no vacuum. In the plane the 4H-SiC has r²SCAN's lattice constant (a = 3.078 Å). The film is one small, fully bonded network of about 2.3 g/cm³, which stands in for the glass. Each face has seven Si–O and one C–Si bonds to the film, with six threefold N atoms in place of C. The cell is one of 48 networks that were annealed by switching bonds under a model of springs, with four H atoms on chosen sorts of site. The learned potential PET-MAD relaxed the lowest, and r²SCAN chose among eight for a low energy, a clean gap, a small field in the channel and a usual density. The cell was aged until 47 anneals and pushes with PET-MAD proposed nothing that r²SCAN put 0.01 eV lower. r²SCAN then relaxed its atoms and its period. A real interface has many local structures, and this is only one.", "method": "Plane-wave PAW DFT in our DFT code, with waves that fade out about a cutoff of 510 eV and end at 561, the one k-point (¼, ¼, ¼) and 0.01 eV of Gaussian smearing. A model of springs sketched routes for this step, with its possible partners and the sides from which they meet. A learned potential followed those, and proposed 3 routes. The meta-GGA r²SCAN took a single point at each one's top, and relaxed the ends of the lowest 1, with all atoms free in a fixed lattice. It ran a climbing-image nudged elastic band of five inner images on 1 of them. The screened hybrid HSE06 then relaxed that route's ends and band again. The values in the double range-separated hybrid HISS are single points on HSE06's structures. The values in r²SCAN+rVV10 and the GGA RPBE are single points on r²SCAN's structures. The periodic images of each stage's fitted dipole are removed by this study's own model of layered dielectrics. Every functional's start, top and end were solved with a search for lower electronic states. This is one step at one site of one model, and another mechanism can be lower. The energies have no vibrations, tunnelling or temperature.", "known_errors": "Against 10 measured activation energies of H₂'s reaction with dangling bonds and of the H's loss, with zero-point terms, HSE06 was 0.35 eV off on average (16% of their size). That missed our marks, but beat predicting no change between like cases. The others' mean misses were: HISS 0.36 eV (17%), r²SCAN 0.39 eV (18%). At the Si and Ge of a channel, its barriers counted from H₂ in the gas were on average 0.33 eV too low (21%), and its energies to free an H atom 0.48 eV too high (18%). Some of the measured barriers count from H₂ dissolved in the oxide, which could move that first error by 0.1 eV (6%) either way. Those are all in Si, SiGe, SiC or SiO₂, and no other material's, passivant's or step's energy was checked. In 162 cases drawn at random, a wider search from another seed found a top over 0.1 eV lower in r²SCAN for 11, by up to 1.05 eV (65% of its barrier). In 124 cases, VASP's r²SCAN barrier on the same structures differed by 0.01 eV on average (0.9%).", "notes": ["In HSE06 and r²SCAN the program warned that an end may lie above its minimum, which would make the barrier from it too low.", "In HSE06 the path dips at least 0.06 eV under its start on that side of the top, so the barrier from that dip is higher."], "conventions": "The reaction energy is the end's less the start's. Each is this route's own local minimum, with the reactants or the products side by side, and their lowest form can lie well under it. Atoms keep their numbers in the clean stack, but for added ones and the site's own H, which follow those, and z runs across the layers. Each near atom is given in one periodic image, so a bond may cross the cell's edge. An IAO charge is an atom's charge in our DFT code's intrinsic atomic orbitals.", "bonds_in_HSE06": {"broken": ["Si157–H252", "H253–H254"], "formed": ["Si157–H253", "H252–H254"]}, "barrier_eV": {"HSE06": 2.13, "HISS": 2.33, "r²SCAN": 2.09, "r²SCAN+rVV10": 2.08, "RPBE": 1.95}, "reverse_barrier_eV": {"HSE06": 1.8, "HISS": 2.0, "r²SCAN": 1.77, "r²SCAN+rVV10": 1.76, "RPBE": 1.65}, "reaction_energy_eV": {"HSE06": 0.33, "HISS": 0.33, "r²SCAN": 0.33, "r²SCAN+rVV10": 0.33, "RPBE": 0.3}, "eV over the neutral passivated site alone and H₂ in the gas": {"start": {"HSE06": 0.53, "HISS": 0.45, "r²SCAN": 0.48, "r²SCAN+rVV10": 0.37, "RPBE": 0.88}, "top": {"HSE06": 2.66, "HISS": 2.78, "r²SCAN": 2.57, "r²SCAN+rVV10": 2.46, "RPBE": 2.84}, "end": {"HSE06": 0.86, "HISS": 0.78, "r²SCAN": 0.8, "r²SCAN+rVV10": 0.7, "RPBE": 1.18}}, "agreement_of_the_functionals": {"spread_of_the_barrier": "0.38 eV, or 18% of HSE06's barrier", "all_give_the_reaction_energy_one_sign": true}, "paths": {"HSE06": {"distance_along_it_angstrom": [0.0, 2.23, 2.6, 3.96, 5.48, 7.49, 9.56], "uncorrected_energy_eV": [0.0, -0.06, 0.01, 0.03, 0.01, 2.13, 0.33], "lengths_angstrom": {"Si157–H252": [1.48, 1.46, 1.46, 1.47, 1.46, 1.68, 2.95], "Si157–H253": [2.57, 3.06, 2.94, 2.59, 2.85, 1.7, 1.47], "H252–H254": [2.14, 1.96, 1.96, 2.05, 1.9, 1.05, 0.74], "H253–H254": [0.74, 0.74, 0.74, 0.74, 0.74, 1.05, 1.86]}}, "r²SCAN": {"distance_along_it_angstrom": [0.0, 1.25, 2.3, 3.58, 4.64, 5.71, 6.92], "uncorrected_energy_eV": [0.0, 0.07, -0.05, 0.52, 2.09, 0.68, 0.33], "lengths_angstrom": {"Si157–H252": [1.48, 1.47, 1.46, 1.48, 1.68, 2.44, 2.99], "Si157–H253": [2.59, 2.67, 3.03, 2.44, 1.7, 1.48, 1.47], "H252–H254": [2.16, 2.0, 1.92, 1.65, 1.05, 0.74, 0.73], "H253–H254": [0.74, 0.74, 0.73, 0.74, 1.07, 1.66, 1.87]}}}, "hydrogen's_vibrations_in_r²SCAN": {"moving_atoms_with_all_others_held": ["H252", "H253", "H254"], "harmonic_modes_per_cm": {"start": [316, 419, 547, 621, 645, 779, 873, 2214, 4434], "top": ["1387i", 432, 620, 785, 1224, 1310, 1677, 1951, 2016], "end": [413, 462, 578, 623, 660, 731, 949, 2244, 4468]}, "zero_point_energy_to_add_eV": {"barrier": {"H": -0.052, "D": -0.037}, "reverse_barrier": {"H": -0.069, "D": -0.049}, "reaction_energy": {"H": 0.017, "D": 0.012}}}, "rates": {"about": "Estimates as (kT/h) exp(−barrier/kT), with any zero-point term above, and with no entropy or tunnelling. They are for atoms that already lie as at that end, so the supply of a reactant isn't in them. A barrier under 0.15 eV has none, nor has a path with no top between its ends, or an end that is held or that lies over a dip. The isotope ratio is from the harmonic partition functions of the modes above. An error of 0.1 eV is a factor of 18 at 125 °C, and of 6 at 400 °C.", "forward at 125 °C": {"log10_per_second": {"HSE06": -13.4, "HISS": -15.9, "r²SCAN": -12.9, "r²SCAN+rVV10": -12.8, "RPBE": -11.1}, "spread_in_decades": 4.8, "rate_over_that_with_D_for_every_moving_H": 2.4}, "forward at 400 °C": {"log10_per_second": {"HSE06": -2.4, "HISS": -3.9, "r²SCAN": -2.1, "r²SCAN+rVV10": -2.0, "RPBE": -1.1}, "spread_in_decades": 2.8, "rate_over_that_with_D_for_every_moving_H": 2.2}, "reverse at 125 °C": {"log10_per_second": {"HSE06": -9.0, "HISS": -11.5, "r²SCAN": -8.6, "r²SCAN+rVV10": -8.5, "RPBE": -7.1}, "spread_in_decades": 4.4, "rate_over_that_with_D_for_every_moving_H": 2.7}, "reverse at 400 °C": {"log10_per_second": {"HSE06": 0.2, "HISS": -1.3, "r²SCAN": 0.4, "r²SCAN+rVV10": 0.5, "RPBE": 1.3}, "spread_in_decades": 2.6, "rate_over_that_with_D_for_every_moving_H": 2.2}}, "electrons_in_HSE06": {"gap of 4H-SiC, eV": 3.13, "start": {"iao_charges": {"H252": -0.12, "H253": 0.02, "H254": 0.0, "Si157": 1.03}}, "top": {"iao_charges": {"H252": -0.16, "H253": -0.15, "H254": 0.16, "Si157": 1.12}, "localised orbitals over the valence edge of 4H-SiC": [{"eV": -0.4, "spin": "both", "filling": 1.0, "largest_shares": {"H252": 0.12, "H253": 0.12, "C144": 0.05, "N148": 0.05}}]}, "end": {"iao_charges": {"H252": 0.0, "H253": -0.12, "H254": -0.01, "Si157": 1.04}}}, "ends_in_HSE06": {"start": [{"atom": "H252", "bonds_angstrom": {"Si157": 1.475}}, {"atom": "H253", "bonds_angstrom": {"H254": 0.741}}, {"atom": "H254", "bonds_angstrom": {"H253": 0.741}}, {"atom": "Si157", "bonds_angstrom": {"H252": 1.475, "N148": 1.77, "C144": 1.887, "C158": 1.908}, "bond_angles_degrees": [102.0, 108.2, 109.7, 110.1, 111.1, 115.3]}], "end": [{"atom": "H252", "bonds_angstrom": {"H254": 0.737}}, {"atom": "H253", "bonds_angstrom": {"Si157": 1.469}}, {"atom": "H254", "bonds_angstrom": {"H252": 0.737}}, {"atom": "Si157", "bonds_angstrom": {"H253": 1.469, "N148": 1.76, "C144": 1.901, "C158": 1.908}, "bond_angles_degrees": [102.2, 103.0, 109.2, 111.3, 114.0, 116.9]}]}, "near_atoms_in_HSE06_angstrom": {"start": {"H254": [1.71, 0.43, 0.83], "H252": [0.04, -0.3, -0.29], "H253": [2.34, 0.39, 0.44], "Si157": [0.68, 0.23, -1.51], "C158": [0.71, 2.13, -1.47], "O228": [-1.87, -1.14, 1.76], "N148": [2.26, -0.55, -1.73], "C144": [-0.28, -0.41, -3.0], "O243": [-1.83, 2.38, -0.23], "O194": [1.23, 2.65, 1.41], "O198": [-1.96, -2.51, -0.43], "O220": [-1.87, 1.45, 2.21], "Si174": [1.69, 2.99, -0.1], "Si188": [-1.91, -2.61, 1.15], "N160": [0.72, -3.04, -1.68], "Si147": [2.3, -2.29, -1.45], "N156": [-3.07, -0.4, -1.77], "Si183": [-2.44, 0.02, 2.69], "Si137": [-2.04, 0.23, -3.05], "O231": [2.88, -1.19, 2.27], "Si143": [-0.22, -2.32, -3.02], "Si169": [-2.54, 2.5, 1.19], "O230": [2.8, -2.67, 0.09], "Si155": [-2.94, -2.16, -1.65], "O244": [2.02, 0.99, 3.36], "Si185": [1.59, 2.5, 2.98], "O214": [3.29, 2.64, -0.3], "Si139": [1.55, 2.74, -3.06], "Si129": [3.26, 0.18, -3.02], "Si184": [3.35, 0.13, 3.03], "Si125": [0.63, 0.21, -4.57], "O227": [4.29, 1.02, 2.06], "Si149": [-4.65, 0.33, -1.56]}, "top, those over 0.1 Å from the start": {"H254": [0.0, 0.0, 0.0], "H252": [-0.81, 0.16, -0.65], "H253": [1.03, 0.0, 0.2], "O231": [2.76, -1.09, 2.14]}, "end, those over 0.1 Å from the start": {"H254": [-1.35, 0.26, 0.27], "H252": [-1.9, 0.12, -0.2], "H253": [0.35, -0.34, -0.19], "O228": [-1.95, -1.22, 1.95], "O243": [-1.82, 2.57, -0.17], "O194": [1.27, 2.55, 1.39], "O198": [-1.98, -2.42, -0.38], "O231": [2.74, -1.07, 2.12]}}, "run_times": ["r²SCAN relaxation in our DFT code (251 atoms): 35 s on 16 vCPUs (AMD EPYC).", "r²SCAN single point with a search for lower states in our DFT code, 4 runs (251 to 253 atoms): 76 to 191 s each on 16 vCPUs (AMD EPYC, Intel Xeon, Intel Xeon 6975P-C).", "sketches of the reaction's routes from a model of springs: 3 s on 2 vCPUs (Intel Xeon).", "searches for saddles and their ends with a learned potential, and not DFT (253 atoms): 40 s on one shared H100.", "r²SCAN single point in our DFT code, 3 runs (253 atoms): 27 to 31 s each on 16 vCPUs (AMD EPYC).", "r²SCAN relaxation of a reaction's end in our DFT code, 2 runs (253 atoms): 44 to 208 s each on 16 vCPUs (AMD EPYC, Intel Xeon).", "r²SCAN elastic band in our DFT code (253 atoms): 523 s on 16 vCPUs (AMD EPYC).", "HSE06 relaxation in our DFT code (251 atoms): 246 s on 16 vCPUs (AMD EPYC).", "HSE06 single point with a search for lower states in our DFT code (251 atoms): 25 s on one H200.", "HSE06 relaxation of a reaction's end in our DFT code, 2 runs (253 atoms): 227 to 319 s each on 16 vCPUs (AMD EPYC, AMD EPYC 9755).", "HSE06 elastic band in our DFT code (253 atoms): 4,765 s on 16 vCPUs (Intel Xeon 6975P-C).", "HSE06 single point with a search for lower states in our DFT code, 3 runs (253 atoms): 697 to 1,250 s each on 16 vCPUs (AMD EPYC, Intel Xeon).", "HISS single point with a search for lower states in our DFT code, 3 runs (253 atoms): 741 to 925 s each on 16 vCPUs (AMD EPYC).", "HISS single point with a search for lower states in our DFT code (251 atoms): 45 s on one H200.", "RPBE single point with a search for lower states in our DFT code, 4 runs (251 to 253 atoms): 52 to 91 s each on 16 vCPUs (AMD EPYC, Intel Xeon 6975P-C).", "r²SCAN+rVV10 single point with a search for lower states in our DFT code, 4 runs (251 to 253 atoms): 109 to 253 s each on 16 vCPUs (AMD EPYC, Intel Xeon, Intel Xeon 6975P-C).", "r²SCAN displacements of hydrogen in our DFT code, 3 runs (253 atoms): 291 to 695 s each on 16 vCPUs (AMD EPYC, AMD EPYC 9755, Intel Xeon 6975P-C)."]}